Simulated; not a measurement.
{"formula": "NbVO5", "space_group": "P4/nmm", "property": "dielectric response", "method": {"name": "r²SCAN perturbation theory, at 0 K", "program": "dft", "known_error": "In our tests against measurements, in r²SCAN, electronic permittivities under 5, in transition metals' compounds, were typically 10% off (4 crystals)."}, "notes": ["The indices and the reflectance, at normal incidence, hold well below the gap and above the vibrations, and the polarisability is by Clausius and Mossotti's relation. A single permittivity is a mean over directions, and the single index and the reflectance follow from the mean electronic permittivity. The principal indices are listed lowest first, and the birefringence is their spread.", "Tensors have x along a and y in the plane of a and b, and a Born tensor is that of the atom at its site's listed position, with a row for each direction of the field. An element's sites are numbered in the structure's order.", "The listed frequencies are harmonic, at Γ and transverse, with each degenerate set given once, and a negative one is imaginary. Stability away from Γ wasn't calculated.", "The remaining notes are on the crystal's structure and ground state.", "In our tests on thirteen oxides of pentavalent V, the gap in r²SCAN was from 13% narrower than the measured one to 30% wider, and more often wider."], "caution": "The crystal's structure or ground state is in some doubt; see the notes after the results.", "structure": {"origin_choice": 2, "cell": {"a": 6.763, "c": 4.1}, "sites": [["Nb", "2c", 0.25, 0.25, 0.3038], ["V", "2a", 0.75, 0.25, 0], ["O", "2c", 0.25, 0.25, 0.7348], ["O", "8i", 0.25, 0.5416, 0.2336]], "relaxed_in": "r²SCAN", "starting_structure": "a calculated one from the Materials Project"}, "values": {"static_permittivity": null, "electronic_permittivity": 5.0, "ionic_permittivity": null, "refractive_index": 2.24, "principal_refractive_indices": [2.024, 2.335, 2.335], "birefringence": 0.311, "reflectance_below_the_gap": 0.146, "electronic_polarisability_Å3_per_formula_unit": 12.8, "static_permittivity_tensor": null, "electronic_permittivity_tensor": [[5.45, 0, 0], [0, 5.45, 0], [0, 0, 4.1]], "born_charges_e": [{"site": "Nb", "mean": 7.78, "tensor": [[8.57, 0, 0], [0, 8.57, 0], [0, 0, 6.2]]}, {"site": "V", "mean": 5.07, "tensor": [[5.94, 0, 0], [0, 5.94, 0], [0, 0, 3.33]]}, {"site": "O1", "mean": -2.34, "tensor": [[-1.22, 0, 0], [0, -1.22, 0], [0, 0, -4.58]]}, {"site": "O2", "mean": -2.63, "tensor": [[-0.88, 0, 0], [0, -5.76, 2.07], [0, 0.89, -1.24]]}], "infrared_active_frequencies_cm-1": [180, 226, 251, 295, 370, 454, 739, 746, 988], "permittivity_that_each_adds": null, "other_optical_frequencies_cm-1": [-45, 87, 130, 158, 175, 249, 251, 279, 314, 350, 380, 381, 386, 403, 697, 748, 749, 958, 992], "highest_polar_longitudinal_frequency_cm-1": 1033}, "ground_state": {"method": "r²SCAN", "program": "dft", "energy_above_hull_meV_per_atom": 8, "magnetic_order": "none"}, "notes_on_the_results": {"notes": ["The static permittivity is too unsure to count as a result. A vibration at Γ is imaginary, at 45i cm⁻¹, so in r²SCAN the crystal would distort, unless zero-point motion or heat holds it. The ions' response holds only at a minimum. Moving the atoms along the vibration at 45i cm⁻¹ would lower the space group to P4/n. As calculated, the static permittivity would be 31.4 in the plane of a and b and 7.33 along c, with a mean of 23.4.", "The lowest optical vibration's kinetic energy is 100% O, and the highest one's 100% O.", "By site, the lowest vibration's kinetic energy is 100% O2.", "The structure's symmetry forbids piezoelectricity.", "The remaining notes are on the crystal's structure and ground state.", "The crystal lies 8 meV per atom above another structure of this formula, one from the Materials Project in space group P2_1/c."]}, "run_times": {"this_property": ["r²SCAN DFPT Γ-point phonons, permittivity and Born charges with their ground state (14 atoms, 72 k-points, further k-points of its own for the field's response): 69 s on 16 vCPUs (Intel Xeon)."]}}